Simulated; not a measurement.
{"formula": "La4MnOSe6", "space_group": "P6_3mc", "property": "shifts of the vibrations at Γ with pressure", "method": {"name": "harmonic modes at Γ, from force constants by displacements in r²SCAN, in cells with 2% less and more volume, with the shape and atoms relaxed, in the same magnetic order", "program": "The DFT code, with our own scripts for the modes and their slopes", "known_error": "We haven't tested a magnet's slopes against measurement, but in 14 insulators without moments, half of 62 measured slopes, all under 10 cm⁻¹ per GPa, were met within 0.4."}, "notes": ["A Grüneisen parameter is −d ln ν/d ln V, and a slope is that times the frequency over the bulk modulus, both at zero pressure and 0 K.", "Under 50 cm⁻¹ neither a Grüneisen parameter nor a slope counts as a value, since a small error in the forces can change them much.", "In our tests, two codes' Grüneisen parameters differed by up to 0.15 for lines above 170 cm⁻¹, and mostly by up to 0.4 for those from 90 to 150, and none under 90 was compared. For a line near 90 cm⁻¹ that pressure softens fast, they were −5.9 and −4.4.", "Polar modes are taken at their transverse frequencies.", "The remaining notes are on the crystal's structure and ground state.", "r²SCAN can choose the wrong magnetic order, or give one to a crystal that really has none."], "caution": "The crystal's structure or ground state is in some doubt; see the notes after the results.", "values": {"highest_mode_slope_cm-1_per_GPa": 7.7, "highest_mode_gruneisen_parameter": 1.5, "least_gruneisen_parameter_of_modes_from_50_cm-1": 0.8, "modes": [{"frequency_cm-1": 29, "symmetry": "E2", "allowed_in": "Raman", "gruneisen_parameter": null, "slope_cm-1_per_GPa": null, "kinetic_energy_and_motion": "La 70%, Se 30%"}, {"frequency_cm-1": 57, "symmetry": "E1", "allowed_in": "Raman and infrared", "gruneisen_parameter": 2.2, "slope_cm-1_per_GPa": 1.9, "kinetic_energy_and_motion": "La 63%, Se 36%"}, {"frequency_cm-1": 59, "symmetry": "A2", "allowed_in": "neither Raman nor infrared", "gruneisen_parameter": 3.0, "slope_cm-1_per_GPa": 2.7, "kinetic_energy_and_motion": "La 82%, Se 18%"}, {"frequency_cm-1": 64, "symmetry": "B2", "allowed_in": "neither Raman nor infrared", "gruneisen_parameter": 1.0, "slope_cm-1_per_GPa": 0.9, "kinetic_energy_and_motion": "La 84%, Se 16%"}, {"frequency_cm-1": 68, "symmetry": "E2", "allowed_in": "Raman", "gruneisen_parameter": 3.1, "slope_cm-1_per_GPa": 3.1, "kinetic_energy_and_motion": "Se 48%, Mn 27%, La 25%"}, {"frequency_cm-1": 68, "symmetry": "B1", "allowed_in": "neither Raman nor infrared", "gruneisen_parameter": 1.4, "slope_cm-1_per_GPa": 1.5, "kinetic_energy_and_motion": "La 84%"}, {"frequency_cm-1": 74, "symmetry": "A1", "allowed_in": "Raman and infrared", "gruneisen_parameter": 2.2, "slope_cm-1_per_GPa": 2.4, "kinetic_energy_and_motion": "Mn 58%, Se 29%"}, {"frequency_cm-1": 75, "symmetry": "E2", "allowed_in": "Raman", "gruneisen_parameter": 2.5, "slope_cm-1_per_GPa": 2.8, "kinetic_energy_and_motion": "La 65%, Se 31%"}, {"frequency_cm-1": 80, "symmetry": "E1", "allowed_in": "Raman and infrared", "gruneisen_parameter": 2.0, "slope_cm-1_per_GPa": 2.4, "kinetic_energy_and_motion": "Se 52%, La 28%, Mn 20%"}, {"frequency_cm-1": 85, "symmetry": "E1", "allowed_in": "Raman and infrared", "gruneisen_parameter": 0.9, "slope_cm-1_per_GPa": 1.1, "kinetic_energy_and_motion": "La 75%, Se 18%"}, {"frequency_cm-1": 88, "symmetry": "E2", "allowed_in": "Raman", "gruneisen_parameter": 1.1, "slope_cm-1_per_GPa": 1.4, "kinetic_energy_and_motion": "La 59%, Se 33%"}, {"frequency_cm-1": 104, "symmetry": "E2", "allowed_in": "Raman", "gruneisen_parameter": 1.2, "slope_cm-1_per_GPa": 1.9, "kinetic_energy_and_motion": "Se 60%, La 36%"}, {"frequency_cm-1": 106, "symmetry": "B2", "allowed_in": "neither Raman nor infrared", "gruneisen_parameter": 2.4, "slope_cm-1_per_GPa": 3.7, "kinetic_energy_and_motion": "Se 99%"}, {"frequency_cm-1": 107, "symmetry": "B1", "allowed_in": "neither Raman nor infrared", "gruneisen_parameter": 1.2, "slope_cm-1_per_GPa": 2.0, "kinetic_energy_and_motion": "Mn 51%, Se 41%"}, {"frequency_cm-1": 112, "symmetry": "E1", "allowed_in": "Raman and infrared", "gruneisen_parameter": 1.6, "slope_cm-1_per_GPa": 2.7, "kinetic_energy_and_motion": "La 50%, Se 49%"}, {"frequency_cm-1": 112, "symmetry": "A2", "allowed_in": "neither Raman nor infrared", "gruneisen_parameter": 2.1, "slope_cm-1_per_GPa": 3.6, "kinetic_energy_and_motion": "Se 100%"}, {"frequency_cm-1": 116, "symmetry": "E2", "allowed_in": "Raman", "gruneisen_parameter": 1.7, "slope_cm-1_per_GPa": 3.0, "kinetic_energy_and_motion": "Se 88%"}, {"frequency_cm-1": 117, "symmetry": "E1", "allowed_in": "Raman and infrared", "gruneisen_parameter": 1.5, "slope_cm-1_per_GPa": 2.5, "kinetic_energy_and_motion": "La 52%, Se 48%"}, {"frequency_cm-1": 119, "symmetry": "A1", "allowed_in": "Raman and infrared", "gruneisen_parameter": 2.0, "slope_cm-1_per_GPa": 3.5, "kinetic_energy_and_motion": "Se 68%, Mn 24%"}, {"frequency_cm-1": 126, "symmetry": "A1", "allowed_in": "Raman and infrared", "gruneisen_parameter": 1.6, "slope_cm-1_per_GPa": 3.1, "kinetic_energy_and_motion": "Se 59%, La 39%"}, {"frequency_cm-1": 127, "symmetry": "E1", "allowed_in": "Raman and infrared", "gruneisen_parameter": 2.1, "slope_cm-1_per_GPa": 3.9, "kinetic_energy_and_motion": "Se 60%, La 40%"}, {"frequency_cm-1": 128, "symmetry": "B1", "allowed_in": "neither Raman nor infrared", "gruneisen_parameter": 0.9, "slope_cm-1_per_GPa": 1.7, "kinetic_energy_and_motion": "Se 87%"}, {"frequency_cm-1": 130, "symmetry": "A1", "allowed_in": "Raman and infrared", "gruneisen_parameter": 0.8, "slope_cm-1_per_GPa": 1.5, "kinetic_energy_and_motion": "Se 59%, La 41%"}, {"frequency_cm-1": 131, "symmetry": "E2", "allowed_in": "Raman", "gruneisen_parameter": 1.4, "slope_cm-1_per_GPa": 2.8, "kinetic_energy_and_motion": "Se 62%, La 38%"}, {"frequency_cm-1": 134, "symmetry": "E1", "allowed_in": "Raman and infrared", "gruneisen_parameter": 1.2, "slope_cm-1_per_GPa": 2.4, "kinetic_energy_and_motion": "Se 83%"}, {"frequency_cm-1": 134, "symmetry": "E2", "allowed_in": "Raman", "gruneisen_parameter": 1.1, "slope_cm-1_per_GPa": 2.1, "kinetic_energy_and_motion": "Se 67%, Mn 27%"}, {"frequency_cm-1": 146, "symmetry": "A1", "allowed_in": "Raman and infrared", "gruneisen_parameter": 1.2, "slope_cm-1_per_GPa": 2.7, "kinetic_energy_and_motion": "Se 56%, La 41%"}, {"frequency_cm-1": 148, "symmetry": "B1", "allowed_in": "neither Raman nor infrared", "gruneisen_parameter": 1.7, "slope_cm-1_per_GPa": 3.6, "kinetic_energy_and_motion": "La 83%, Se 15%"}, {"frequency_cm-1": 152, "symmetry": "E2", "allowed_in": "Raman", "gruneisen_parameter": 1.4, "slope_cm-1_per_GPa": 3.2, "kinetic_energy_and_motion": "Se 57%, Mn 26%, La 17%"}, {"frequency_cm-1": 152, "symmetry": "E1", "allowed_in": "Raman and infrared", "gruneisen_parameter": 1.9, "slope_cm-1_per_GPa": 4.4, "kinetic_energy_and_motion": "Se 89%"}, {"frequency_cm-1": 156, "symmetry": "B1", "allowed_in": "neither Raman nor infrared", "gruneisen_parameter": 1.2, "slope_cm-1_per_GPa": 2.9, "kinetic_energy_and_motion": "Se 73%, La 26%"}, {"frequency_cm-1": 157, "symmetry": "E2", "allowed_in": "Raman", "gruneisen_parameter": 1.3, "slope_cm-1_per_GPa": 3.1, "kinetic_energy_and_motion": "Se 48%, La 45%"}, {"frequency_cm-1": 158, "symmetry": "A2", "allowed_in": "neither Raman nor infrared", "gruneisen_parameter": 2.3, "slope_cm-1_per_GPa": 5.4, "kinetic_energy_and_motion": "Se 82%, La 18%"}, {"frequency_cm-1": 162, "symmetry": "B1", "allowed_in": "neither Raman nor infrared", "gruneisen_parameter": 1.1, "slope_cm-1_per_GPa": 2.7, "kinetic_energy_and_motion": "Se 69%, Mn 19%"}, {"frequency_cm-1": 164, "symmetry": "B2", "allowed_in": "neither Raman nor infrared", "gruneisen_parameter": 2.4, "slope_cm-1_per_GPa": 5.9, "kinetic_energy_and_motion": "Se 86%"}, {"frequency_cm-1": 167, "symmetry": "A1", "allowed_in": "Raman and infrared", "gruneisen_parameter": 0.9, "slope_cm-1_per_GPa": 2.3, "kinetic_energy_and_motion": "Se 73%, La 19%"}, {"frequency_cm-1": 171, "symmetry": "E2", "allowed_in": "Raman", "gruneisen_parameter": 2.13, "slope_cm-1_per_GPa": 5.4, "kinetic_energy_and_motion": "Se 74%, La 25%"}, {"frequency_cm-1": 171, "symmetry": "E1", "allowed_in": "Raman and infrared", "gruneisen_parameter": 1.85, "slope_cm-1_per_GPa": 4.7, "kinetic_energy_and_motion": "Se 73%"}, {"frequency_cm-1": 174, "symmetry": "B1", "allowed_in": "neither Raman nor infrared", "gruneisen_parameter": 0.9, "slope_cm-1_per_GPa": 2.3, "kinetic_energy_and_motion": "Se 76%"}, {"frequency_cm-1": 182, "symmetry": "E1", "allowed_in": "Raman and infrared", "gruneisen_parameter": 0.94, "slope_cm-1_per_GPa": 2.5, "kinetic_energy_and_motion": "Se 45%, Mn 39%"}, {"frequency_cm-1": 194, "symmetry": "A1", "allowed_in": "Raman and infrared", "gruneisen_parameter": 1.09, "slope_cm-1_per_GPa": 3.1, "kinetic_energy_and_motion": "La 86%"}, {"frequency_cm-1": 204, "symmetry": "B1", "allowed_in": "neither Raman nor infrared", "gruneisen_parameter": 1.05, "slope_cm-1_per_GPa": 3.2, "kinetic_energy_and_motion": "La 64%, Se 26%"}, {"frequency_cm-1": 326, "symmetry": "B1", "allowed_in": "neither Raman nor infrared", "gruneisen_parameter": 1.2, "slope_cm-1_per_GPa": 5.8, "kinetic_energy_and_motion": "O 96%; stretches La–O"}, {"frequency_cm-1": 328, "symmetry": "A1", "allowed_in": "Raman and infrared", "gruneisen_parameter": 1.25, "slope_cm-1_per_GPa": 6.1, "kinetic_energy_and_motion": "O 98%; stretches La–O"}, {"frequency_cm-1": 338, "symmetry": "E1", "allowed_in": "Raman and infrared", "gruneisen_parameter": 1.57, "slope_cm-1_per_GPa": 7.9, "kinetic_energy_and_motion": "O 95%; stretches La–O"}, {"frequency_cm-1": 344, "symmetry": "E2", "allowed_in": "Raman", "gruneisen_parameter": 1.5, "slope_cm-1_per_GPa": 7.7, "kinetic_energy_and_motion": "O 95%; stretches La–O"}], "bulk_modulus_GPa": 67, "percent_change_of_axes_for_1_percent_of_volume": {"a": 0.33, "c": 0.33}}, "structure": {"cell": {"a": 9.814, "c": 7.114}, "sites": [["La", "2b", "1/3", "2/3", 0], ["La", "6c", 0.1999, 0.8001, 0.4524], ["Mn", "2a", 0, 0, 0.2789], ["O", "2b", "1/3", "2/3", 0.3362], ["Se", "6c", 0.1247, 0.8753, 0.0552], ["Se", "6c", 0.47, 0.53, 0.7373]], "relaxed_in": "r²SCAN", "starting_structure": "a measured one from the Crystallography Open Database"}, "ground_state": {"method": "r²SCAN", "program": "dft", "energy_above_hull_meV_per_atom": 5, "magnetic_order": "antiferromagnetic"}, "notes_on_the_results": {"notes": ["A separate calculation of its harmonic spectrum, by frozen waves, found no imaginary mode at its own wavevectors.", "The remaining notes are on the crystal's structure and ground state.", "Without a U, the gap in r²SCAN of a compound with moments on an open d shell can be several times too narrow."]}, "run_times": {"this_property": ["r²SCAN relaxation in a fixed cell, 5 runs (24 atoms, 96 k-points, spin-polarised): from 70 s (1 step) to 3.3 min (5 steps) on 16 vCPUs (AMD EPYC), summing to 13 min.", "r²SCAN finite-difference Γ-point phonons with their ground state, 3 runs (24 atoms, 36 k-points, spin-polarised): 16 to 40 min each on 16 vCPUs, summing to 73 min.", "Together these used 23 vCPU-hours."]}}